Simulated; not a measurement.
{"material": "amorphous ZrO₂ on 3C-SiC", "family": "amorphous insulators on silicon, germanium and other cubic channels", "design": {"channel": "3C-SiC", "host": "Zr", "guest": "Zr", "share": 0.1, "nitrogen": 0}, "what": "one periodic stack of amorphous ZrO₂ and 3C-SiC(001), with two interfaces", "formula": "Zr26C60O72Si70", "method": "A stack is periodic, with two abrupt interfaces on 3C-SiC(001), and has no native oxide, interlayer, hydrogen or fixed charge. Both of the channel's faces end in Si. The insulator has just enough extra anions to take the electrons of the faces' cut bonds. The insulator was melted and quenched between the faces by the learned potential PET-MAD, with every mass set to 25 u, under restraints that keep the channel whole, its back bonds free of anions, the anions apart and the film unpolarised. Then r²SCAN relaxed it for up to about eight steps at one k-point, with the channel's inner planes held, and lined up the two sides by the potentials at their atoms. The insulator's edges are medians over 6 cells of the glass alone, which PET-MAD quenched and r²SCAN relaxed. They are from PBE0 with 1/ε∞ of exact exchange, in one snapshot of PET-MAD's zero-point and 300 K vibrations. The channel's edges are HSE06's at r²SCAN's lattice, with the valence edge raised as spin–orbit coupling raises r²SCAN's. The code is our DFT code, but for the channel's lattice and spin–orbit shift and the glass's ε∞, which are VASP's.", "check_against_measurements": {"summary": "This method failed its check, against internal photoemission from one group on 12 channels and photoemission from seven groups on silicon. Between channels, a change in the insulator's conduction edge over the channel's valence edge was 0.68 eV off (root mean square), where 0.5 was allowed and predicting no change gives 0.70. A change of insulator was 0.69 eV off for electrons, against 0.64, and 0.87 for holes, against 0.92. Without silica, both were about twice as far off as predicting no change. Against internal photoemission, the conduction edges of insulators other than silica lay 0.5 eV too low on silicon, on average, and 0.5 eV too high on germanium. Barriers for holes were 0.7 eV too high on average, and Al₂O₃'s and HfO₂'s on silicon 0.9 to 2.3 eV too high. Nine of the alloy channels weren't compared, SiGe among them. The channel's gap, which the barrier for electrons subtracts, is unchecked, as are the density, the permittivity and the bonds.", "properties": {}}, "caveats": ["The potential feels no long-range field, and it sets where the ions near the interface end up, and so the interface's dipole. Melting eight pairs again in r²SCAN moved their mean barriers by up to 0.7 eV, and the standard errors leave that out.", "A stack has a gap if r²SCAN gives it over 0.3 eV at its one k-point. The others are averaged in, and the mean is unsound if they are the majority.", "By our own rule, a cell is partly crystallised if its cations' strongest Bragg peak is over half a perfect crystal's. Glassy ones have 0.15 to 0.4 of it, and some lie between.", "The hybrid's gaps of these glasses can miss those of real films by about 2 eV either way. Silica's is 9.9 eV against a measured 8.9 (Afanas'ev and Stesmans, 2000)."], "this_stack": {"electron_barrier_ev": 2.066, "hole_barrier_ev": 1.16, "r2scan_gap_at_one_k_point_ev": 2.621}, "mean_of_all_stacks": {"electron_barrier_ev": 1.965, "hole_barrier_ev": 1.262, "percent_with_a_gap": 100.0}, "partly_crystallised": false, "strongest_bragg_peak_of_the_cations": 0.387, "mean_atom_of_the_channel_faces": {"bonds_to_insulator_anions": 2.0, "bonds_to_insulator_cations": 0.0, "bonds_along_the_face": 0.0, "share_with_under_four_bonds": 0.0}, "largest_force_left_ev_angstrom": 0.987, "quench_ps": 13.8, "structure_from_learned_potential": {"lattice_angstrom": [[8.708, 4.354, 0.0], [-4.354, 8.708, 0.0], [0.0, 0.0, 29.224]], "sites_fractional": [["Si", 0.022, 0.9986, 0.4483], ["Si", 0.2992, 0.1044, 0.4408], ["Si", 0.2029, 0.401, 0.4383], ["Si", 0.4739, 0.5067, 0.4505], ["Si", 0.39, 0.8008, 0.4417], ["Si", 0.6687, 0.9129, 0.4563], ["Si", 0.5719, 0.2066, 0.4435], ["Si", 0.9242, 0.2972, 0.4512], ["Si", 0.8306, 0.6023, 0.4518], ["Si", 0.1143, 0.7036, 0.4415], ["C", 0.2495, 0.2497, 0.4044], ["C", 0.3467, 0.9513, 0.4067], ["C", 0.4466, 0.6511, 0.4085], ["C", 0.5411, 0.3618, 0.4093], ["C", 0.6434, 0.0536, 0.4117], ["C", 0.7498, 0.7552, 0.418], ["C", 0.8533, 0.4463, 0.4133], ["C", 0.9513, 0.1454, 0.412], ["C", 0.056, 0.8539, 0.4082], ["C", 0.154, 0.5529, 0.4052], ["Si", 0.0966, 0.1981, 0.3711], ["Si", 0.1997, 0.9009, 0.37], ["Si", 0.3027, 0.6007, 0.3699], ["Si", 0.4002, 0.303, 0.3702], ["Si", 0.5003, 0.0002, 0.3714], ["Si", 0.6028, 0.7001, 0.3747], ["Si", 0.6999, 0.4017, 0.3745], ["Si", 0.7986, 0.0994, 0.3744], ["Si", 0.8982, 0.8033, 0.3746], ["Si", 0.9988, 0.4994, 0.3719], ["C", 0.15, 0.05, 0.3352], ["C", 0.45, 0.15, 0.3352], ["C", 0.35, 0.45, 0.3352], ["C", 0.65, 0.55, 0.3352], ["C", 0.55, 0.85, 0.3352], ["C", 0.85, 0.95, 0.3352], ["C", 0.75, 0.25, 0.3352], ["C", 0.05, 0.35, 0.3352], ["C", 0.95, 0.65, 0.3352], ["C", 0.25, 0.75, 0.3352], ["Si", 0.0, 0.0, 0.298], ["Si", 0.3, 0.1, 0.298], ["Si", 0.2, 0.4, 0.298], ["Si", 0.5, 0.5, 0.298], ["Si", 0.4, 0.8, 0.298], ["Si", 0.7, 0.9, 0.298], ["Si", 0.6, 0.2, 0.298], ["Si", 0.9, 0.3, 0.298], ["Si", 0.8, 0.6, 0.298], ["Si", 0.1, 0.7, 0.298], ["C", 0.25, 0.25, 0.2607], ["C", 0.35, 0.95, 0.2607], ["C", 0.45, 0.65, 0.2607], ["C", 0.55, 0.35, 0.2607], ["C", 0.65, 0.05, 0.2607], ["C", 0.75, 0.75, 0.2607], ["C", 0.85, 0.45, 0.2607], ["C", 0.95, 0.15, 0.2607], ["C", 0.05, 0.85, 0.2607], ["C", 0.15, 0.55, 0.2607], ["Si", 0.1, 0.2, 0.2235], ["Si", 0.2, 0.9, 0.2235], ["Si", 0.3, 0.6, 0.2235], ["Si", 0.4, 0.3, 0.2235], ["Si", 0.5, 1.0, 0.2235], ["Si", 0.6, 0.7, 0.2235], ["Si", 0.7, 0.4, 0.2235], ["Si", 0.8, 0.1, 0.2235], ["Si", 0.9, 0.8, 0.2235], ["Si", 1.0, 0.5, 0.2235], ["C", 0.15, 0.05, 0.1862], ["C", 0.45, 0.15, 0.1862], ["C", 0.35, 0.45, 0.1862], ["C", 0.65, 0.55, 0.1862], ["C", 0.55, 0.85, 0.1862], ["C", 0.85, 0.95, 0.1862], ["C", 0.75, 0.25, 0.1862], ["C", 0.05, 0.35, 0.1862], ["C", 0.95, 0.65, 0.1862], ["C", 0.25, 0.75, 0.1862], ["Si", 0.0, 0.0, 0.149], ["Si", 0.3, 0.1, 0.149], ["Si", 0.2, 0.4, 0.149], ["Si", 0.5, 0.5, 0.149], ["Si", 0.4, 0.8, 0.149], ["Si", 0.7, 0.9, 0.149], ["Si", 0.6, 0.2, 0.149], ["Si", 0.9, 0.3, 0.149], ["Si", 0.8, 0.6, 0.149], ["Si", 0.1, 0.7, 0.149], ["C", 0.25, 0.25, 0.1117], ["C", 0.35, 0.95, 0.1117], ["C", 0.45, 0.65, 0.1117], ["C", 0.55, 0.35, 0.1117], ["C", 0.65, 0.05, 0.1117], ["C", 0.75, 0.75, 0.1117], ["C", 0.85, 0.45, 0.1117], ["C", 0.95, 0.15, 0.1117], ["C", 0.05, 0.85, 0.1117], ["C", 0.15, 0.55, 0.1117], ["Si", 0.0994, 0.2019, 0.0744], ["Si", 0.2017, 0.9058, 0.0731], ["Si", 0.2988, 0.6045, 0.0758], ["Si", 0.3985, 0.2993, 0.0739], ["Si", 0.4992, 0.001, 0.0708], ["Si", 0.6016, 0.6994, 0.0748], ["Si", 0.7016, 0.395, 0.0757], ["Si", 0.7966, 0.0964, 0.0724], ["Si", 0.8988, 0.7995, 0.0736], ["Si", 0.9998, 0.5003, 0.0754], ["C", 0.1496, 0.0566, 0.0351], ["C", 0.446, 0.1524, 0.0311], ["C", 0.3468, 0.4564, 0.0399], ["C", 0.6544, 0.545, 0.0401], ["C", 0.5517, 0.8452, 0.0332], ["C", 0.8458, 0.9443, 0.0318], ["C", 0.7471, 0.2479, 0.0358], ["C", 0.0479, 0.3532, 0.0377], ["C", 0.9516, 0.6484, 0.0371], ["C", 0.2514, 0.7538, 0.0357], ["Si", 0.0016, 0.0021, 0.9986], ["Si", 0.2812, 0.133, 0.9924], ["Si", 0.1947, 0.4199, 0.0026], ["Si", 0.5016, 0.4981, 0.0065], ["Si", 0.4042, 0.779, 0.9977], ["Si", 0.7051, 0.8653, 0.9924], ["Si", 0.5949, 0.2236, 0.9954], ["Si", 0.9015, 0.2936, 0.0006], ["Si", 0.8056, 0.5787, 0.0024], ["Si", 0.0984, 0.7056, 0.0004], ["Zr", 0.4514, 0.8245, 0.8057], ["O", 0.6884, 0.7724, 0.5634], ["O", 0.9981, 0.3576, 0.6886], ["O", 0.1195, 0.7412, 0.8702], ["O", 0.0924, 0.9706, 0.5728], ["O", 0.8317, 0.8982, 0.6281], ["O", 0.2678, 0.2198, 0.5511], ["O", 0.2424, 0.2893, 0.9727], ["O", 0.8971, 0.2311, 0.5022], ["O", 0.5804, 0.6401, 0.8135], ["Zr", 0.7073, 0.1967, 0.5424], ["Zr", 0.2009, 0.6008, 0.8324], ["O", 0.4651, 0.6311, 0.9752], ["O", 0.5321, 0.5323, 0.699], ["O", 0.3211, 0.6704, 0.7754], ["Zr", 0.1562, 0.7776, 0.5935], ["O", 0.9334, 0.918, 0.779], ["Zr", 0.8596, 0.9018, 0.5581], ["O", 0.7152, 0.9877, 0.5038], ["O", 0.5658, 0.0953, 0.5762], ["O", 0.7208, 0.0554, 0.7119], ["O", 0.7152, 0.3774, 0.5757], ["O", 0.0699, 0.0172, 0.8757], ["Zr", 0.2384, 0.4098, 0.5967], ["O", 0.6113, 0.5459, 0.8983], ["Zr", 0.2287, 0.9063, 0.8952], ["O", 0.1412, 0.1783, 0.7969], ["O", 0.5406, 0.6055, 0.6065], ["O", 0.4305, 0.3302, 0.6128], ["O", 0.5399, 0.8546, 0.6588], ["O", 0.2347, 0.4944, 0.6575], ["Zr", 0.0678, 0.1696, 0.5472], ["O", 0.1645, 0.0684, 0.4722], ["Zr", 0.5347, 0.4427, 0.8461], ["O", 0.6404, 0.16, 0.9475], ["Zr", 0.7087, 0.2735, 0.7408], ["O", 0.9568, 0.9417, 0.4941], ["O", 0.3645, 0.9765, 0.7602], ["O", 0.517, 0.848, 0.475], ["O", 0.8857, 0.2225, 0.7713], ["O", 0.3777, 0.73, 0.8662], ["Zr", 0.6233, 0.0757, 0.8855], ["O", 0.8071, 0.7251, 0.7026], ["O", 0.2761, 0.61, 0.5687], ["O", 0.149, 0.5621, 0.9735], ["O", 0.3563, 0.8715, 0.5747], ["Zr", 0.6591, 0.6098, 0.7512], ["O", 0.0389, 0.4201, 0.5619], ["Zr", 0.5982, 0.4209, 0.6344], ["O", 0.4341, 0.1469, 0.4696], ["O", 0.8248, 0.4862, 0.7369], ["O", 0.3375, 0.4508, 0.8464], ["O", 0.5824, 0.8194, 0.7494], ["Zr", 0.4748, 0.7044, 0.5519], ["Zr", 0.9665, 0.0713, 0.8228], ["Zr", 0.0549, 0.3546, 0.7648], ["O", 0.5393, 0.3703, 0.9748], ["O", 0.6595, 0.2774, 0.4824], ["O", 0.6141, 0.4116, 0.7813], ["O", 0.756, 0.7102, 0.9718], ["O", 0.7263, 0.2921, 0.6697], ["Zr", 0.3546, 0.1596, 0.7966], ["O", 0.9829, 0.6541, 0.4699], ["O", 0.6542, 0.9086, 0.9411], ["O", 0.2784, 0.353, 0.7515], ["O", 0.5975, 0.8839, 0.8565], ["Zr", 0.3112, 0.5264, 0.7211], ["O", 0.5105, 0.2201, 0.8465], ["Zr", 0.8746, 0.9256, 0.7155], ["Zr", 0.872, 0.5315, 0.5612], ["O", 0.1048, 0.2329, 0.6148], ["O", 0.0766, 0.7273, 0.6525], ["Zr", 0.5502, 0.7363, 0.9064], ["O", 0.8534, 0.4387, 0.9738], ["O", 0.975, 0.7207, 0.5616], ["O", 0.2524, 0.7523, 0.471], ["O", 0.0511, 0.4643, 0.8198], ["Zr", 0.965, 0.5703, 0.6865], ["Zr", 0.6924, 0.7517, 0.6367], ["O", 0.7768, 0.5475, 0.5002], ["O", 0.8724, 0.1243, 0.5802], ["Zr", 0.3775, 0.083, 0.5954], ["O", 0.0741, 0.3568, 0.4688], ["O", 0.3849, 0.8348, 0.946], ["O", 0.2717, 0.0534, 0.9454], ["O", 0.5174, 0.5808, 0.4981], ["O", 0.7906, 0.1179, 0.8555], ["O", 0.3472, 0.9952, 0.8444], ["O", 0.379, 0.0755, 0.6608], ["Zr", 0.5073, 0.9956, 0.7091], ["O", 0.8157, 0.5604, 0.63], ["O", 0.5165, 0.1829, 0.748], ["O", 0.0079, 0.0511, 0.6869], ["O", 0.0559, 0.8526, 0.9714], ["O", 0.3315, 0.4386, 0.47], ["O", 0.951, 0.1495, 0.973], ["Zr", 0.9341, 0.1986, 0.6515], ["O", 0.1053, 0.562, 0.7368]]}, "structure_after_r2scan": {"lattice_angstrom": [[8.708, 4.354, 0.0], [-4.354, 8.708, 0.0], [0.0, 0.0, 29.224]], "sites_fractional": [["Si", 0.0256, 0.9987, 0.45], ["Si", 0.3066, 0.1067, 0.4422], ["Si", 0.2001, 0.4028, 0.4399], ["Si", 0.4754, 0.5019, 0.4491], ["Si", 0.3892, 0.7988, 0.4421], ["Si", 0.669, 0.9003, 0.4541], ["Si", 0.5818, 0.2012, 0.442], ["Si", 0.9167, 0.2947, 0.4568], ["Si", 0.8319, 0.593, 0.4549], ["Si", 0.1132, 0.7031, 0.4418], ["C", 0.25, 0.2505, 0.4062], ["C", 0.3474, 0.9519, 0.4076], ["C", 0.4455, 0.6489, 0.4085], ["C", 0.5438, 0.3581, 0.4098], ["C", 0.6438, 0.0465, 0.4106], ["C", 0.7489, 0.7484, 0.4187], ["C", 0.8532, 0.4439, 0.4144], ["C", 0.9508, 0.1451, 0.415], ["C", 0.0563, 0.8548, 0.4092], ["C", 0.1532, 0.5531, 0.4057], ["Si", 0.0966, 0.1982, 0.3726], ["Si", 0.1999, 0.9018, 0.3706], ["Si", 0.3013, 0.6001, 0.37], ["Si", 0.3998, 0.3027, 0.3708], ["Si", 0.4997, 0.9989, 0.3713], ["Si", 0.6021, 0.6984, 0.3748], ["Si", 0.7019, 0.4017, 0.3747], ["Si", 0.8, 0.0981, 0.3749], ["Si", 0.8983, 0.8014, 0.3752], ["Si", 0.9977, 0.4986, 0.3728], ["C", 0.15, 0.05, 0.3352], ["C", 0.45, 0.15, 0.3352], ["C", 0.35, 0.45, 0.3352], ["C", 0.65, 0.55, 0.3352], ["C", 0.55, 0.85, 0.3352], ["C", 0.85, 0.95, 0.3352], ["C", 0.75, 0.25, 0.3352], ["C", 0.05, 0.35, 0.3352], ["C", 0.95, 0.65, 0.3352], ["C", 0.25, 0.75, 0.3352], ["Si", 0.0, 0.0, 0.298], ["Si", 0.3, 0.1, 0.298], ["Si", 0.2, 0.4, 0.298], ["Si", 0.5, 0.5, 0.298], ["Si", 0.4, 0.8, 0.298], ["Si", 0.7, 0.9, 0.298], ["Si", 0.6, 0.2, 0.298], ["Si", 0.9, 0.3, 0.298], ["Si", 0.8, 0.6, 0.298], ["Si", 0.1, 0.7, 0.298], ["C", 0.25, 0.25, 0.2607], ["C", 0.35, 0.95, 0.2607], ["C", 0.45, 0.65, 0.2607], ["C", 0.55, 0.35, 0.2607], ["C", 0.65, 0.05, 0.2607], ["C", 0.75, 0.75, 0.2607], ["C", 0.85, 0.45, 0.2607], ["C", 0.95, 0.15, 0.2607], ["C", 0.05, 0.85, 0.2607], ["C", 0.15, 0.55, 0.2607], ["Si", 0.1, 0.2, 0.2235], ["Si", 0.2, 0.9, 0.2235], ["Si", 0.3, 0.6, 0.2235], ["Si", 0.4, 0.3, 0.2235], ["Si", 0.5, 1.0, 0.2235], ["Si", 0.6, 0.7, 0.2235], ["Si", 0.7, 0.4, 0.2235], ["Si", 0.8, 0.1, 0.2235], ["Si", 0.9, 0.8, 0.2235], ["Si", 1.0, 0.5, 0.2235], ["C", 0.15, 0.05, 0.1862], ["C", 0.45, 0.15, 0.1862], ["C", 0.35, 0.45, 0.1862], ["C", 0.65, 0.55, 0.1862], ["C", 0.55, 0.85, 0.1862], ["C", 0.85, 0.95, 0.1862], ["C", 0.75, 0.25, 0.1862], ["C", 0.05, 0.35, 0.1862], ["C", 0.95, 0.65, 0.1862], ["C", 0.25, 0.75, 0.1862], ["Si", 0.0, 0.0, 0.149], ["Si", 0.3, 0.1, 0.149], ["Si", 0.2, 0.4, 0.149], ["Si", 0.5, 0.5, 0.149], ["Si", 0.4, 0.8, 0.149], ["Si", 0.7, 0.9, 0.149], ["Si", 0.6, 0.2, 0.149], ["Si", 0.9, 0.3, 0.149], ["Si", 0.8, 0.6, 0.149], ["Si", 0.1, 0.7, 0.149], ["C", 0.25, 0.25, 0.1117], ["C", 0.35, 0.95, 0.1117], ["C", 0.45, 0.65, 0.1117], ["C", 0.55, 0.35, 0.1117], ["C", 0.65, 0.05, 0.1117], ["C", 0.75, 0.75, 0.1117], ["C", 0.85, 0.45, 0.1117], ["C", 0.95, 0.15, 0.1117], ["C", 0.05, 0.85, 0.1117], ["C", 0.15, 0.55, 0.1117], ["Si", 0.0997, 0.2008, 0.0747], ["Si", 0.2022, 0.9046, 0.0732], ["Si", 0.2996, 0.6036, 0.0756], ["Si", 0.3991, 0.2977, 0.0736], ["Si", 0.5, 0.9998, 0.0708], ["Si", 0.602, 0.6985, 0.0748], ["Si", 0.7013, 0.3942, 0.0757], ["Si", 0.7971, 0.0961, 0.0726], ["Si", 0.8992, 0.7987, 0.0738], ["Si", 0.0002, 0.4993, 0.0755], ["C", 0.1495, 0.055, 0.0363], ["C", 0.4471, 0.1491, 0.0308], ["C", 0.3473, 0.4546, 0.0403], ["C", 0.6538, 0.5439, 0.0405], ["C", 0.5541, 0.8444, 0.0339], ["C", 0.8468, 0.9441, 0.033], ["C", 0.7471, 0.2466, 0.0362], ["C", 0.0484, 0.3516, 0.0385], ["C", 0.9516, 0.6472, 0.0379], ["C", 0.2532, 0.7533, 0.0356], ["Si", 0.0026, 0.0005, 0.9997], ["Si", 0.2799, 0.1276, 0.9934], ["Si", 0.1956, 0.4161, 0.0035], ["Si", 0.5015, 0.496, 0.0069], ["Si", 0.4082, 0.7791, 0.998], ["Si", 0.7089, 0.8659, 0.994], ["Si", 0.5969, 0.2201, 0.995], ["Si", 0.9019, 0.2927, 0.0017], ["Si", 0.8057, 0.5773, 0.0035], ["Si", 0.0987, 0.703, 0.0013], ["Zr", 0.4647, 0.8104, 0.8048], ["O", 0.6685, 0.7548, 0.5676], ["O", 0.0062, 0.3312, 0.6825], ["O", 0.1406, 0.718, 0.8812], ["O", 0.0787, 0.9103, 0.579], ["O", 0.8254, 0.86, 0.6298], ["O", 0.2723, 0.1358, 0.5708], ["O", 0.2426, 0.2842, 0.9742], ["O", 0.9167, 0.2335, 0.5109], ["O", 0.5888, 0.6266, 0.8128], ["Zr", 0.7178, 0.1655, 0.54], ["Zr", 0.2241, 0.5864, 0.8395], ["O", 0.4641, 0.6291, 0.9758], ["O", 0.5605, 0.532, 0.7019], ["O", 0.3235, 0.6588, 0.78], ["Zr", 0.1455, 0.7139, 0.5942], ["O", 0.9711, 0.9063, 0.7667], ["Zr", 0.8498, 0.8644, 0.5599], ["O", 0.7301, 0.9623, 0.5012], ["O", 0.5848, 0.0533, 0.5739], ["O", 0.7559, 0.0314, 0.7087], ["O", 0.7463, 0.3272, 0.5837], ["O", 0.0836, 0.9921, 0.8704], ["Zr", 0.258, 0.3661, 0.5995], ["O", 0.6304, 0.5447, 0.8994], ["Zr", 0.2433, 0.8967, 0.8955], ["O", 0.1644, 0.1646, 0.7951], ["O", 0.5377, 0.5812, 0.6108], ["O", 0.4614, 0.3147, 0.5915], ["O", 0.5287, 0.8581, 0.6533], ["O", 0.319, 0.4314, 0.6593], ["Zr", 0.0807, 0.0926, 0.548], ["O", 0.1733, 0.0688, 0.4745], ["Zr", 0.5586, 0.4334, 0.8484], ["O", 0.6466, 0.1596, 0.9468], ["Zr", 0.7381, 0.2601, 0.7431], ["O", 0.9766, 0.9478, 0.4996], ["O", 0.3887, 0.9681, 0.7597], ["O", 0.5172, 0.8428, 0.475], ["O", 0.9144, 0.2129, 0.773], ["O", 0.3948, 0.7256, 0.8679], ["Zr", 0.6483, 0.066, 0.8848], ["O", 0.8153, 0.7012, 0.7015], ["O", 0.295, 0.5547, 0.5667], ["O", 0.1489, 0.5582, 0.9756], ["O", 0.3456, 0.8182, 0.5791], ["Zr", 0.6891, 0.5963, 0.7526], ["O", 0.0708, 0.5007, 0.6026], ["Zr", 0.5897, 0.3935, 0.6339], ["O", 0.4441, 0.1509, 0.471], ["O", 0.8572, 0.4673, 0.7373], ["O", 0.3618, 0.4413, 0.8543], ["O", 0.5941, 0.8009, 0.7471], ["Zr", 0.473, 0.6667, 0.5525], ["Zr", 0.9889, 0.0491, 0.8156], ["Zr", 0.0806, 0.3441, 0.7619], ["O", 0.5398, 0.3675, 0.9758], ["O", 0.7, 0.2511, 0.4763], ["O", 0.6515, 0.3991, 0.785], ["O", 0.7552, 0.7092, 0.9735], ["O", 0.7234, 0.2774, 0.6731], ["Zr", 0.3782, 0.1466, 0.7979], ["O", 0.9806, 0.66, 0.4706], ["O", 0.6688, 0.91, 0.9417], ["O", 0.3163, 0.3434, 0.7578], ["O", 0.6139, 0.8734, 0.8563], ["Zr", 0.3407, 0.5108, 0.7236], ["O", 0.5314, 0.2103, 0.8486], ["Zr", 0.9147, 0.8989, 0.7015], ["Zr", 0.8915, 0.4829, 0.5659], ["O", 0.0565, 0.254, 0.594], ["O", 0.077, 0.7229, 0.6583], ["Zr", 0.5666, 0.7347, 0.9077], ["O", 0.8542, 0.4376, 0.9754], ["O", 0.9572, 0.6856, 0.5602], ["O", 0.2519, 0.75, 0.4717], ["O", 0.0781, 0.4611, 0.8147], ["Zr", 0.9701, 0.543, 0.6793], ["Zr", 0.6761, 0.7225, 0.6411], ["O", 0.7996, 0.523, 0.5047], ["O", 0.8703, 0.0745, 0.5777], ["Zr", 0.4148, 0.0124, 0.6047], ["O", 0.0701, 0.366, 0.471], ["O", 0.4029, 0.8417, 0.9469], ["O", 0.2592, 0.0432, 0.9475], ["O", 0.5392, 0.5644, 0.4954], ["O", 0.8153, 0.095, 0.8528], ["O", 0.3634, 0.9836, 0.8446], ["O", 0.4273, 0.0999, 0.6651], ["Zr", 0.5404, 0.9884, 0.7108], ["O", 0.8041, 0.5378, 0.6288], ["O", 0.5557, 0.1619, 0.7543], ["O", 0.0175, 0.0461, 0.6698], ["O", 0.0526, 0.8496, 0.974], ["O", 0.3318, 0.4409, 0.4706], ["O", 0.9517, 0.1485, 0.9749], ["Zr", 0.9143, 0.1927, 0.6428], ["O", 0.1348, 0.527, 0.7235]]}, "definitions": "The barrier for holes is the channel's valence edge less the insulator's, and that for electrons is the insulator's conduction edge less the channel's. By our own rule, the glass's valence edge passes over one filled level for every 20 anions, which in oxides usually puts it 0.2 to 0.7 eV under the highest, and with nitrogen can put it further. Its conduction edge passes over up to as many empty levels that are spread over fewer than ten atoms.", "run_times": ["r²SCAN and HSE06 on the channel's crystal in our DFT code (8 atoms): 9 s on 16 vCPUs (AMD EPYC).", "melt, quench and vibrations of the glass with PET-MAD, 6 runs (99 atoms): 888 to 1,535 s each on 4 vCPUs (AMD EPYC, Intel Xeon).", "r²SCAN relaxation of the glass in our DFT code, 6 runs (99 atoms): 70 to 394 s each on 16 vCPUs (AMD EPYC, Intel Xeon).", "levels of the glass in our DFT code, once with HSE06 and twice with dielectric-dependent PBE0, 6 runs (99 atoms): 195 to 486 s each on 16 vCPUs (AMD EPYC, Intel Xeon).", "melt and quench of the insulator on the channel with PET-MAD, 10 runs (228 atoms): 1,107 to 1,893 s each on 16 vCPUs (AMD EPYC).", "r²SCAN relaxation of the stack in our DFT code, 10 runs (228 atoms): 96 to 361 s each on 16 vCPUs (AMD EPYC, Intel Xeon)."]}